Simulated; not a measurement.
{"formula": "LaPt3Al2", "space_group": "Cmcm", "property": "Bader charges", "method": {"name": "r²SCAN, with Bader's analysis of the density", "program": "our DFT code", "known_error": "In our tests on over 100 crystals, our DFT code's and VASP's mean charges of an element differed by 0.01 e in the median, and by about 0.3 e at most, in perchlorates, where our DFT code's match a calculation with all the electrons."}, "notes": ["Sites are numbered by element in the order of the structure's list, and are given only where an element's atoms differ by 0.05 e or more.", "A Bader charge is not an oxidation state: in a salt it's usually smaller, and in an alloy it also counts how the atoms share the space.", "Our own script averages the atoms' charges, and gives any maximum of the density on a bond between two like atoms of a non-metal or metalloid to those atoms.", "Electrons between the atoms, as in an electride, count as an atom's unless the density has a maximum there.", "The values leave out spin–orbit coupling."], "caution": "The crystal's structure or ground state is in some doubt; see the notes after the results.", "values": {"mean_charges_e": {"La": 1.71, "Pt": -1.93, "Al": 2.04}, "charges_of_unlike_sites_e": {"Pt1": -1.78, "Pt2": -2.0}, "mean_basin_volumes_Å3": {"La": 21.5, "Pt": 26.7, "Al": 5.8}}, "structure": {"cell": {"a": 10.212, "b": 8.182, "c": 5.424}, "sites": [["La", "4c", 0, 0.1812, 0.25], ["Pt", "4c", 0, 0.5461, 0.25], ["Pt", "8g", 0.1781, 0.7932, 0.25], ["Al", "8e", 0.2897, 0, 0]], "relaxed_in": "r²SCAN", "starting_structure": "a calculated one from the Alexandria database"}, "ground_state": {"method": "r²SCAN", "program": "our DFT code", "energy_above_hull_meV_per_atom": 31, "magnetic_order": "none"}, "notes_on_the_results": {"notes": ["The remaining notes are on the crystal's structure and ground state.", "Another structure of this formula, one from the Materials Project in space group P6/mmm, lies 31 meV per atom below the crystal."]}, "run_times": {"this_property": ["Our DFT code, r²SCAN single point with Bader charges (12 atoms, 420 k-points): 25 s on 16 vCPUs (Intel Xeon)."]}}